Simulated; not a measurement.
{"formula": "ScNbMo14", "space_group": "Cmmm", "property": "plasma frequency and Fermi velocity", "method": {"name": "r²SCAN", "program": "The DFT code and BoltzTraP2 26.3.1", "known_error": "In our tests on 28 metals, its plasma frequencies missed the measured ones by 13% in the median and were mostly too high, most of all in the magnets Fe and FeSn, at 1.7 and 2.6 times the measured."}, "notes": ["BoltzTraP2 interpolated the bands from 2496 irreducible k-points. The sums over the Fermi surface are at 300 K, without spin–orbit coupling. The plasma frequency is Drude's, unscreened. All electrons are taken to have one mean free path λ, which isn't calculated. Correlations that make electrons heavier are left out."], "structure": {"cell": {"a": 6.335, "b": 8.984, "c": 8.972}, "sites": [["Sc", "2a", 0, 0, 0], ["Nb", "2b", 0.5, 0, 0], ["Mo", "2c", 0.5, 0, 0.5], ["Mo", "2d", 0, 0, 0.5], ["Mo", "4e", 0.25, 0.25, 0], ["Mo", "4f", 0.25, 0.25, 0.5], ["Mo", "8n", 0, 0.2489, 0.2513], ["Mo", "8o", 0.2517, 0, 0.2584]], "relaxed_in": "r²SCAN", "starting_structure": "a calculated one from the Alexandria database"}, "values": {"plasma_frequency_eV": 5.89, "rms_fermi_velocity_1e5_m_per_s": 6.64, "resistivity_times_mean_free_path_1e-16_ohm_m2": 10.4, "lowest_plasma_frequency_eV": 5.64, "highest_plasma_frequency_eV": 6.19, "resistivity_times_mean_free_path_along_best_axis_1e-16_ohm_m2": 9.53, "resistivity_times_mean_free_path_along_worst_axis_1e-16_ohm_m2": 11.7}, "ground_state": {"method": "r²SCAN", "program": "dft", "energy_above_hull_meV_per_atom": 27, "magnetic_order": "none"}, "notes_on_the_results": {"notes": ["The plasma frequency is 6.19 eV along a, 5.84 along b and 5.64 along c, with a root mean square of 5.89. On their own k-mesh, these sums have 0.48 states per eV and atom at the Fermi level.", "The resistivity times λ is 9.53 × 10⁻¹⁶ Ω m² along a, 10.1 along b and 11.7 along c, with a harmonic mean of 10.4."]}, "run_times": {"this_property": ["r²SCAN single point with band energies, 13 runs (16 atoms, 180 k-points): from 19 s (bands at 64 k-points) to 51 s (bands at 320 k-points) on 16 vCPUs (AMD EPYC), summing to 8.5 min.", "BoltzTraP2, band interpolation and Boltzmann transport, 5 runs (16 atoms, 17 bands): from 9 s (64 irreducible k-points) to 52 s (2,496 irreducible k-points) on 4 vCPUs (AMD EPYC), summing to 1.7 min.", "Together these used 2.4 vCPU-hours."]}}